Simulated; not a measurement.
{"formula": "Hf2Ni4GaAl", "space_group": "P-3m1", "property": "relaxed structure and formation energy", "method": {"name": "r²SCAN", "program": "dft", "known_error": "On alloys and other crystals with few anions or none in our tests, it missed measured formation enthalpies by 0.05 eV per atom and volumes by 1.5% on average. Its competing phases and elements may have used any of our builds. Put on one zero, their energies agreed within 0.13 meV per atom in nine of ten, but about one magnetic run in fifty ended in another state."}, "notes": ["A learned potential took the relaxation's first steps, and DFT finished it. No distortion of lower symmetry was looked for, except any that an order of spins or orbitals brings, so the crystal may be unstable against one.", "The values with spin–orbit coupling rest on a further run, with no atom moved. All the others leave it out.", "The hull is built from a list of measured and predicted phases of these elements, in the same method. Most of those were relaxed by a learned potential and then loosely by DFT, which in a few left the potential's cell as it was.", "In our tests the cohesive energies of 22 transition metals missed by 0.4 eV per atom on average, and a compound carries its elements' errors in proportion.", "The states at the Fermi level are averaged over about 0.1 eV.", "A label such as Ni1 counts that element's sites, in the structure's order.", "Our list of phases has no other structure of this formula, so none was compared."], "values": {"formation_energy_eV_per_atom": -0.632, "energy_above_hull_meV_per_atom": 0, "cohesive_energy_eV_per_atom": 5.35, "band_gap_eV": 0.0, "states_at_fermi_level_per_eV_per_atom": 0.58, "unenhanced_sommerfeld_coefficient_mJ_per_K2_per_mol_of_atoms": 1.37, "density_g_per_cm3": 10.09, "volume_Å3_per_atom": 14.16, "magnetic_order": "none", "formation_energy_with_spin_orbit_eV_per_atom": -0.635, "band_gap_with_spin_orbit_eV": 0.0, "states_at_fermi_level_with_spin_orbit_per_eV_per_atom": 0.6, "dimensions_of_bonding": 3, "is_polar": false, "nearest_neighbours_Å": {"Ni–Al": 2.43, "Ni–Ga": 2.43, "Hf–Ni": 2.68}, "neighbours": {"Hf": "8 Ni (5 at 2.68 and 3 at 2.69 Å), 3 Ga at 3.07 Å and 3 Al at 3.08 Å", "Ni1": "3 Al at 2.43 Å, 4 Ni (1 at 2.64 and 3 at 2.69 Å) and 4 Hf (1 at 2.68 and 3 at 2.69 Å)", "Ni2": "3 Ga at 2.43 Å, 4 Ni (1 at 2.64 and 3 at 2.71 Å) and 4 Hf at 2.68 Å", "Ga": "6 Ni at 2.43 Å and 6 Hf at 3.07 Å", "Al": "6 Ni at 2.43 Å and 6 Hf at 3.08 Å"}, "lowest_mixture_of_other_formulas": [{"formula": "Ni2HfAl", "space_group": "P6_3/mmc", "share_of_atoms": 0.5, "formation_energy_eV_per_atom": -0.653, "structure_is_from": "Alexandria"}, {"formula": "Ni2HfGa", "space_group": "P6_3/mmc", "share_of_atoms": 0.5, "formation_energy_eV_per_atom": -0.61, "structure_is_from": "Alexandria"}], "energy_above_that_mixture_meV_per_atom": -1}, "structure": {"cell": {"a": 4.043, "c": 8.003}, "sites": [["Hf", "2d", "1/3", "2/3", 0.2497], ["Ni", "2d", "1/3", "2/3", 0.5842], ["Ni", "2d", "1/3", "2/3", 0.9145], ["Ga", "1a", 0, 0, 0], ["Al", "1b", 0, 0, 0.5]], "relaxed_in": "r²SCAN", "before_relaxation": {"source": "a calculated one from the Open Quantum Materials Database", "space_group": "P-3m1", "cell": {"a": 4.084, "c": 8.011}, "sites": [["Hf", "2d", "1/3", "2/3", 0.2499], ["Ni", "2d", "1/3", "2/3", 0.5844], ["Ni", "2d", "1/3", "2/3", 0.9133], ["Ga", "1a", 0, 0, 0], ["Al", "1b", 0, 0, 0.5]]}}, "notes_on_the_results": {"notes": ["The formation energy is relative to hcp Hf, ferromagnetic fcc Ni, α-Ga and fcc Al.", "The Ni₂HfGa in the mixture lies 56 meV per atom below a measured form, which is in space group Fm-3m (COD 1523077).", "The relaxed crystal is itself among the listed phases, one from OQMD.", "No lower state came from starting with parallel spins."]}, "run_times": {"relaxation_and_ground_state": ["The learned potential PET-OMat, first guess at the structure, which DFT may not use (8 atoms): 9 s on 4 vCPUs (AMD EPYC).", "r²SCAN single point, 5 runs (8 atoms): from 12 s (375 k-points, light settings) to 23 s (882 k-points) on 4 vCPUs (AMD EPYC), summing to 84 s.", "r²SCAN relaxation (8 atoms, 405 k-points, 5 steps): 10 s on 16 vCPUs (AMD EPYC).", "r²SCAN single point with band energies (8 atoms, 450 k-points, bands at 223 k-points): 10 s on 16 vCPUs (AMD EPYC).", "r²SCAN single point with density of states (8 atoms, 196 k-points, 1,568-point k-mesh for the density of states): 23 s on 4 vCPUs (AMD EPYC).", "r²SCAN+SOC single point with density of states (8 atoms, 196 k-points, 1,568-point k-mesh for the density of states): 24 s on 16 vCPUs (AMD EPYC).", "Together these used 19 vCPU-minutes."]}}